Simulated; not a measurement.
{"formula": "KAgBr4", "space_group": "C2/c", "property": "spin–orbit splittings at the band edges", "method": {"name": "r²SCAN with spin–orbit coupling", "program": "dft", "known_error": "In our tests on 11 semiconductors with no atom heavier than tellurium, r²SCAN's split-off energies were typically 5% under the measured ones (in Carrier and Wei, arXiv:cond-mat/0403409), while its gaps are usually too narrow, and its spin splittings have had only one test against measurement (Sakano et al., arXiv:1205.3005)."}, "notes": ["The bands, and so the gap, were made self-consistent with spin–orbit coupling, with no atom moved.", "The crystal has an inversion, which with time reversal keeps every level twofold, so no band's spins are split.", "Coordinates of k are in the reciprocal axes of the conventional cell."], "caution": "The crystal's structure or ground state is in some doubt; see the notes after the results.", "structure": {"cell": {"a": 13.133, "b": 5.808, "c": 9.894, "beta": 102.32}, "sites": [["K", "4e", 0, 0.2604, 0.25], ["Ag", "4c", 0.25, 0.25, 0], ["Br", "8f", 0.059, 0.2437, 0.9322], ["Br", "8f", 0.2395, 0.4211, 0.6588]], "relaxed_in": "r²SCAN+rVV10", "starting_structure": "a calculated one, made by putting other elements into a structure from the Materials Project or the Crystallography Open Database and relaxing it with the learned potential PET-OMat"}, "values": {"r²SCAN_gap_without_the_coupling_eV": 0.85, "r²SCAN_gap_with_the_coupling_eV": 0.81, "valence_top_at": "near k = (0.41, 0.39, 0.24)", "conduction_bottom_at": "zone-boundary point k = (1, 0, 0)", "valence_spin_splitting_meV": 0, "valence_spin_splitting_coefficient_α_eV_Å": 0, "conduction_spin_splitting_meV": 0, "conduction_spin_splitting_coefficient_α_eV_Å": 0}, "ground_state": {"method": "r²SCAN+rVV10", "program": "dft", "energy_above_hull_meV_per_atom": 53, "magnetic_order": "none"}, "notes_on_the_results": {"notes": ["Without the coupling, neither edge is a threefold level that lies clear of the other bands, so no split-off energy is given.", "The remaining notes are on the crystal's structure and ground state.", "Another structure of this formula, one built by analogy with a form of KAuBr₄, in space group P2_1/c, lies 7 meV per atom below the crystal.", "At its size, the gap in r²SCAN+rVV10 is typically 20 to 40% too narrow, by our tests, and can be under half the real one."]}, "run_times": {"this_property": ["r²SCAN single point, 2 runs (12 atoms): 15 s (30 k-points) and 27 s (108 k-points) on 4 vCPUs (Intel Xeon).", "r²SCAN single point with band energies, 2 runs (12 atoms, 72 k-points): 9 s (bands at 118 k-points) and 10 s (bands at 28 k-points) on 16 vCPUs (Intel Xeon).", "r²SCAN+SOC single point with band energies (12 atoms, 50 k-points, with a search for the band edges over many further k-points): 18 s on 16 vCPUs (Intel Xeon).", "Together these used 13 vCPU-minutes."]}}